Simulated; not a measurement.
{"formula": "Sr2Sn2Bi", "space_group": "P4/mbm", "property": "Mössbauer parameters", "of": {"nucleus": "119Sn"}, "method": {"name": "r²SCAN+rVV10", "program": "dft", "known_error": "In our tests its isomer shifts missed 27 measured ones by 0.12 mm/s on average, and its splittings were typically a quarter off, and too large for tin(II)."}, "notes": ["The parameters are for atoms at rest. Velocities are for the γ ray of 23.87 keV. The splitting has the sign of eQVzz, for the excited level's tabulated quadrupole moment Q of −132 mb (Stone, IAEA, INDC(NDS)-0833, 2021).", "The isomer shift is against CaSnO₃ or SnO₂, from the density at the nucleus by a straight line that is fitted to the measured shifts of 27 sites. How well it ranks similar crystals hasn't been tested.", "Spin–orbit coupling is left out, which can move the gradients at and beside Sn and Bi. In our tests it moved some heavy elements' by next to nothing, and Bi's in Bi₂Se₃ by over half."], "values": {"sites": {"Sn": {"isomer_shift_mm_per_s": 2.17, "quadrupole_splitting_mm_per_s": 1.38, "Vzz_1e21_V_per_m2": -16.5, "asymmetry": 0.23, "Vzz_axis": "along c"}}}, "structure": {"cell": {"a": 8.265, "c": 4.84}, "sites": [["Sr", "4g", 0.1765, 0.6765, 0], ["Sn", "4h", 0.3777, 0.8777, 0.5], ["Bi", "2b", 0, 0, 0.5]], "relaxed_in": "r²SCAN+rVV10", "starting_structure": "a calculated one from the Alexandria database"}, "ground_state": {"method": "r²SCAN+rVV10", "program": "dft", "energy_above_hull_meV_per_atom": 57, "magnetic_order": "none"}, "notes_on_the_results": {"notes": ["By Löwdin's projections, Sn's valence shell holds 1.39 s and 2.89 p electrons, of which the p orbital along the axis of Vzz holds 1.14 electrons, and the two across it 0.87 each on average. These counts move charge from anions to cations, so they compare only between sites with like neighbours, and to about 0.03 electron. In our tests such counts followed large changes of a gradient, but not always those of about 10%. In a few test crystals an s electron was worth about +3.6 mm/s of shift, and a p electron −0.4."]}, "run_times": {"this_property": ["r²SCAN+rVV10 single point with electric field gradients, 2 runs (10 atoms): 24 s (1,176 k-points) and 28 s (576 k-points) on 16 vCPUs.", "r²SCAN+rVV10 single point (10 atoms, 252 k-points): 33 s on 4 vCPUs (AMD EPYC).", "Together these used 16 vCPU-minutes."]}}